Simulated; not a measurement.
{"formula": "Ru2NbAl", "space_group": "Fm-3m", "property": "plasma frequency and Fermi velocity", "method": {"name": "r²SCAN", "program": "The DFT code and BoltzTraP2 26.3.1", "known_error": "In our tests on 28 metals, its plasma frequencies missed the measured ones by 13% in the median and were mostly too high, most of all in the magnets Fe and FeSn, at 1.7 and 2.6 times the measured."}, "notes": ["BoltzTraP2 interpolated the bands from 752 irreducible k-points. The sums over the Fermi surface are at 300 K, without spin–orbit coupling. The plasma frequency is Drude's, unscreened. All electrons are taken to have one mean free path λ, which isn't calculated. Correlations that make electrons heavier are left out."], "caution": "Some of these results are doubtful; see the notes after them.", "values": {"plasma_frequency_eV": 0.9, "rms_fermi_velocity_1e5_m_per_s": 3.58, "resistivity_times_mean_free_path_1e-16_ohm_m2": 223}, "structure": {"cell": {"a": 6.154}, "sites": [["Ru", "8c", 0.25, 0.25, 0.25], ["Nb", "4a", 0, 0, 0], ["Al", "4b", 0.5, 0.5, 0.5]], "relaxed_in": "r²SCAN", "starting_structure": "a measured one from the Crystallography Open Database"}, "ground_state": {"method": "r²SCAN", "program": "dft", "energy_above_hull_meV_per_atom": 0, "magnetic_order": "none"}, "notes_on_the_results": {"notes": ["In this method it has few carriers, whose number rests on a slight overlap of the bands, so these figures are only rough."]}, "run_times": {"this_property": ["r²SCAN single point with band energies, 7 runs (4 atoms, 9×9×9 k-mesh): from 2 s (bands at 56 k-points) to 16 s (bands at 752 k-points) on 4 vCPUs, summing to 38 s.", "BoltzTraP2, band interpolation and Boltzmann transport, 4 runs (4 atoms, 4 bands): from 5 s (120 irreducible k-points) to 12 s (752 irreducible k-points) on 4 vCPUs (Intel Xeon), summing to 29 s.", "Together these used 4.5 vCPU-minutes."]}}